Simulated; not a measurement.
{"formula": "Pd3Cu3In2", "space_group": "Pmmm", "property": "optical response and colour of a metal", "method": {"name": "r²SCAN", "program": "dft", "known_error": "In our tests on 21 metals, its reflectance near 633 nm missed the measured one by 4 percentage points in the median, but by 19 to 28 in copper, TiN and AuAl₂, and in an earlier test by 38 in VN."}, "notes": ["The spectrum is that of independent particles, without local fields or spin–orbit coupling. The free electrons' damping isn't calculated, but taken as 0.1 eV. The transitions between bands are smeared by 0.1 eV, and their lifetimes, which would smooth peaks and dips, are left out.", "A reflectance is a flat surface's at normal incidence, and the colour is that of its mirror reflection in daylight. They and ε are means over polarisations. The film is free-standing and has that mean ε, and the sunlight is AM1.5G. The sphere is far smaller than the wavelength, and a value for a range is a mean over photon energy.", "r²SCAN puts the filled d bands of Cu too high, so any transitions from them begin too low, in a true metal by some tenths of an eV.", "The lowest plasmon is taken as the first energy at which ε₁ rises through zero with an ε₂ under 2, or under 5 if that zero is sharp."], "values": {"unscreened_plasma_energy_of_free_electrons_eV": 5.7, "least_unscreened_plasma_energy_over_polarisations_eV": 4.7, "polarisation_of_plasmon_and_onset": "along c", "lowest_plasmon_eV": null, "interband_onset_eV": null, "reflectance_percent": {"450 nm": 54, "550 nm": 61, "633 nm": 64, "650 nm": 65}, "permittivity_at_633_nm": {"ε1": -9.1, "ε2": 14}, "interband_ε2": {"0.5 eV": 90, "0.75 eV": 58, "1 eV": 34, "1.25 eV": 22, "1.5 eV": 17, "2 eV": 14, "3 eV": 9.0, "5 eV": 6.2}, "plasmonic_quality_−ε1/ε2_at_633_nm": 0.63, "colour_CIELAB": {"L*": 82, "a*": 1, "b*": 6, "C*": 6}, "sunlight_absorbed_by_an_opaque_piece_percent": 31, "daylight_through_a_10_nm_film_percent": 31, "width_of_hyperbolic_range_eV": 0.0, "absorption_of_a_small_sphere_in_water_um2_per_um3": {"400 to 700 nm": 22, "700 to 1350 nm": 4.3}, "mean_interband_ε2_from_800_to_2500_nm": 40}, "structure": {"cell": {"a": 3.975, "b": 3.961, "c": 7.581}, "sites": [["Pd", "1a", 0, 0, 0], ["Pd", "1c", 0, 0, 0.5], ["Pd", "1f", 0.5, 0.5, 0], ["Cu", "1h", 0.5, 0.5, 0.5], ["Cu", "2s", 0.5, 0, 0.2538], ["In", "2r", 0, 0.5, 0.2503]], "relaxed_in": "r²SCAN", "starting_structure": "a calculated one from the Alexandria database"}, "ground_state": {"method": "r²SCAN", "program": "dft", "energy_above_hull_meV_per_atom": 59, "magnetic_order": "none"}, "notes_on_the_results": {"notes": ["The free electrons' plasma energy is 5.70 eV (4.7 along a, 5.7 along b and 6.6 along c). The plasmon is given for light polarised along c, where the crystal conducts best. That polarisation's ε₁ first rises through zero at 9.31 eV, but with an ε₂ of 2.3 that is too damped to count as a plasmon. With such a loss a zero counts only if its width is under a fifth of its energy, and this one's width is 5.32 eV. That polarisation has no plasmon up to 24 eV.", "Up to 8 eV, the mean ε₂ of the transitions between bands has a local peak of 7.7 at 4.0 eV. For light polarised along c, the ε₂ of the transitions between bands is already over 1 at 0.3 eV, the lowest energy that is looked at, so no onset is given.", "At 633 nm, by axis, ε is −6.4 + 16i along a, −6.7 + 15i along b and −14 + 12i along c. Depending on the polarisation, it reflects 59% along a, 60% along b and 74% along c, a contrast of 14 points by the unrounded values.", "Between 0.5 and 5 eV, a small sphere of it in water absorbs with its most prominent peak at 3.56 eV, where its cross-section for each volume is 59 μm² per μm³ and ε is −2.4 + 5.9i for the polarisation that absorbs most. By 5 eV that cross-section has risen further, to 71. The sphere's plasmon needs ε₁ near −3.5 and a small ε₂.", "From 5.11 eV to 5.55 eV, ε₁ is negative for one polarisation and positive for another, and that is the widest of several such stretches. But to count as hyperbolic it has to be larger in size than ε₂ in both, and no such range is 0.05 eV wide. Within that stretch it comes nearest at 5.28 eV, where ε is 0.29 + 5.9i along a, −0.59 + 6.2i along b and −1.6 + 5.6i along c."]}, "run_times": {"this_property": ["r²SCAN single point with independent-particle optics (8 atoms, 486 k-points, 122 bands, k·p interpolation between the k-points): 2.4 min on 4 vCPUs (AMD EPYC)."]}}